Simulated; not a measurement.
{"title": "Selective deposition: binding and first reactions of B₂H₆ [diborane] on amorphous Al₂O₃ with 7.2 OH per nm²", "notation": "A star marks what is bound to the surface.", "series": [{"series": "Selective deposition: B₂H₆ [diborane] on each surface", "what_changes": "the surface"}, {"series": "Selective deposition: each precursor on amorphous Al₂O₃ with 7.2 OH per nm²", "what_changes": "the precursor"}], "method": {"slab": "The slab was cut from a glass that the learned potential PET-MAD-S 1.6 quenched from the melt, and that r²SCAN+rVV10 relaxed to zero stress. Its lower part is held, and carries three split water molecules. That potential placed the water, and annealed the slab, and r²SCAN+rVV10 then chose among several forms. For this record DFT relaxed all but the 52 held atoms of the slab's 111 (Al₃₆H₁₄O₆₁), in a periodic cell of 10.36 by 10.70 Å at 90° (1.11 nm²) that is 30 Å high.", "dft": "Plane-wave PAW DFT, with a cutoff of 540 eV (around which the plane waves fade out), the Γ point alone, Gaussian smearing of 0.01 eV and a dipole correction. Each gas is one molecule in a box, at the same cutoff. Structures were converged on r²SCAN+rVV10's own forces, to 0.03 eV/Å unless a doubt says otherwise, by our optimiser, in which a learned potential only chooses the next point. Each energy is then a single point with a search for lower electronic states, magnetic ones included. The values in HSE06-D3(BJ), optB88-vdW, rev-vdW-DF2 and ωB97M-V are such single points on r²SCAN+rVV10's structures, and not those methods' own minima or saddles.", "search_for_poses": "Poses of the whole molecule were proposed by the learned potential PET-MAD-S 1.6.0 and another learned potential, from 240 starts and by brief heating. DFT relaxed 6 of the lowest. The bound state is the lowest that stayed whole, of those and of the reactions' own starts, and a lower one may exist.", "search_for_reactions": "The sorts of reaction were chosen by rule, from the molecule's groups and the face's sites. Each was searched with the potential PET-MAD (PET-MAD-S 1.6, learned from r²SCAN without spin), with D3(BJ) added, from many docked starts at a few sites of each kind and from the lowest poses, by climbing from half-made bonds and by driving them. A second search with a learned potential proposed further paths. DFT followed the likeliest paths of the likeliest sorts, going by their tops and by how firmly their products are held. A product is its own path's, where one was joined, and a lower one may lie at another site. A saddle has a negative curvature in DFT, and was followed down on both sides. No barrier was searched for between the gas, the bound state and a path's own start. A lower path, or another reaction altogether, may exist.", "warnings": "The optimiser's points go through the program's interface for dynamics, which can warn of a trajectory's energy whenever the search jumps to an unrelated structure. A real change of electronic state at a given structure shows against its single point, and is then listed as a doubt.", "states": "All of these are r²SCAN+rVV10's, unless a key names another method. An atom's number is its place in the cell, and a bonded neighbour is any atom within about 1.3 times the sum of the covalent radii, which at a saddle can be a mere contact. Energies count from the surface before the step, with any arriving gas far away. An imaginary wavenumber is from DFT's curvature along a direction that the optimiser's model gave, so its size is a lower limit. A slab's gap and edges are those of the whole thin slab at its k-points, surface states and underside included, so they aren't the material's own. Where a molecule has no bound empty level, its LUMO is a state of its box. The dipole is the whole cell's, and is positive where its positive end is on top. Lists of vibrations hold the other atoms still, and so can give a smaller imaginary one. Positions are those of the molecule and the atoms that hold it, with the vacuum along +z."}, "known_errors": ["This method's transition states missed our check against measurements: r²SCAN+rVV10 put 18 of 19, mostly of small molecules on silicon and metals, lower against the gas than experiments do, and was off by 0.38 eV on average (76% of their mean size, or 3.7 decades in a rate at 250 °C), and rev-vdW-DF2 by 0.30 eV (59%). A second check judged r²SCAN+rVV10's mean errors by pass marks that we fixed beforehand. Its measurements are mostly of small molecules, and its desorptions mostly of weakly bound ones, near 200 K. The 55 free-energy barriers to desorption from metals were 22% off, mostly too high, which passes, but is no better than guessing one value for all (rev-vdW-DF2 was 30% off, mostly too low, and misses). Without Au and Ag r²SCAN+rVV10's error is 32%, which would miss. The 31 on bare oxides and graphite were 18% off, which passes (rev-vdW-DF2 was 29% off, and misses). The 20 prefactors of desorption were 1.5 decades off, mostly too high, which only just passes, but is no better than guessing one value for all. The 16 free-energy barriers to a first reaction on metals were 26% off, mostly too low, which misses (rev-vdW-DF2 was 26% off, mostly too low, and misses). The 14 free-energy barriers to a layer's decomposition on metals were 51% off, mostly too high, which misses, and is no better than guessing one value for all (rev-vdW-DF2 was 50% off, and misses). The worst was four times too high, in a perfect layer that left its fragments no free site, and 3 more layers gave no value. The 10 chances that a precursor reacts at a collision were 4.2 decades off, too high in 8, which misses, and is no better than guessing one value for all (rev-vdW-DF2 was 4.0 decades off, too high in 8, and misses). About half of those references are our estimates from the dose that saturates a face, whereas the calculation is for its best site. The 12 chances that H₂ or CH₄ reacts at a collision with a metal were 1.6 decades off, too high in 12, which passes (rev-vdW-DF2 was 1.0 decades off, too high in 10, and passes). The 43 full layers' densities were 27% off, which misses. On metals the outcome was right for 42 of 43 molecules that react on heating, and 18 of 27 that leave whole, which misses. Another 5 of its slowest cases hadn't ended. No rate was checked for a precursor of Mo, Ru or Hf, on a native oxide, or for any precursor on a layer.", "In r²SCAN+rVV10, 39 bound states moved by 0.02 eV on average (1% of the binding), and by 0.2 eV at most. The tops of 34 fastest reactions moved by 0.11 eV (11% of the barrier): four were lower by 0.1 to 0.5 eV, and three were higher, the worst by 0.8 and 1.2 eV. Once a slower reaction's top fell by 0.5 eV, which made it the fastest. Both searches share their potentials and their rules for sites, so they can miss the same path.", "Outside the rates, energies are electronic ones, extrapolated to no smearing, with no zero-point, thermal or entropy terms and no spin–orbit coupling. They hold for this slab and coverage, and the slab's size wasn't varied for this case.", "The face is one ideal slab, without steps, defects or impurities other than any that its description names, and it carries one such molecule in each cell.", "These are calculated steps on ideal slabs, and no forecast of whether or where a film grows, even where the methods agree. A rule that we built on such steps called 22 of 50 published cases of selective deposition rightly (44%), where always saying “no selectivity” gets 25.", "The Al₂O₃ slab isn't in its lowest form. The values here count from the slab as it was prepared, unless they say otherwise."], "doubts": ["This is one patch of 1.1 nm² of one glass, whose sites differ from each other and from other patches'.", "Some of these results are doubtful; see the notes after them."], "binding": {"value": {"quantity": "adsorption energy, which is negative where it binds. With its sign turned it's the barrier to desorption, if none lies in the way of adsorption", "eV": {"r²SCAN+rVV10": -0.53, "HSE06-D3(BJ)": -0.57, "optB88-vdW": -0.57, "rev-vdW-DF2": -0.45, "ωB97M-V": -0.56}, "agreement": "The slab's 5 methods with dispersion agree on the sign, and span 0.12 eV, or 23% of r²SCAN+rVV10's value."}, "relaxed_poses_above_the_lowest_in_r²SCAN+rVV10_eV": "0.00 (it reacted), 0.43, 0.44, 0.46, 0.46, 0.61. These are the relaxations' own energies, before any search for a lower magnetic state.", "held_by": "no bond or hydrogen bond, going by distances", "shortest_distances_Å": {"its B to the face's O": 2.86}, "states": {"the surface alone": {"bonded_neighbours_Å": {"O106": "H107 0.96, Al75 1.71"}, "bader_charges_e": {"O106": -1.44}, "gap_eV": {"r²SCAN+rVV10": 4.59, "HSE06-D3(BJ)": 5.68}, "band_edges_from_the_vacuum_eV": {"r²SCAN+rVV10": {"highest_filled": -6.72, "lowest_empty": -2.14}, "HSE06-D3(BJ)": {"highest_filled": -7.6, "lowest_empty": -1.92}}, "dipole_e_Å": -0.24}, "the free molecule": {"bonded_neighbours_Å": {"B112": "H115 1.19, H113 1.19, H118 1.31, H114 1.31, B116 1.75", "B116": "H117 1.19, H119 1.19, H118 1.31, H114 1.31, B112 1.75", "H118": "B116 1.31, B112 1.31"}, "bader_charges_e": {"B112": 1.89, "B116": 1.89, "H118": -0.67}, "homo_lumo_gap_eV": {"r²SCAN+rVV10": 6.54, "HSE06-D3(BJ)": 7.48}}, "the bound molecule": {"bonded_neighbours_Å": {"O106": "H107 0.96, Al75 1.74", "B112": "H113 1.19, H115 1.20, H114 1.30, H118 1.30, B116 1.73", "B116": "H117 1.19, H119 1.19, H118 1.33, H114 1.33, B112 1.73", "H118": "B112 1.30, B116 1.33"}, "bader_charges_e": {"O106": -1.42, "B112": 1.88, "B116": 1.91, "H118": -0.66, "sum over the atoms from the gas": -0.02}, "gap_eV": {"r²SCAN+rVV10": 4.57, "HSE06-D3(BJ)": 5.65}, "dipole_e_Å": -0.33}}, "vibrations": {"method": "r²SCAN+rVV10, harmonic, with imaginary wavenumbers written as negative", "moving_atoms": "H7B2O2", "zero_point_energy_less_the_reactants_eV": 0.05, "wavenumbers_per_cm": [2672, 2649, 2587, 2576, 2557, 2154, 2068, 1832, 1658, 1382, 1187, 1176, 1042, 976, 954, 938, 931, 895, 857, 844, 753, 656, 499, 431, 404, 401, 275, 265, 120, 101, 87, 66, 56]}, "positions_Å": "Al75 -1.14 2.52 15.76; O106 -0.22 2.49 17.24; H107 -0.13 3.31 17.72; B112 3.06 1.14 18.02; H113 3.30 1.28 19.18; H114 2.84 -0.13 17.81; H115 3.81 1.55 17.19; B116 1.63 0.33 17.48; H117 1.47 0.21 16.31; H118 1.86 1.60 17.78; H119 0.86 -0.14 18.26"}, "reactions": [{"sort": "exchange of its H with the face's O–H", "equation": "O–H* + B₂H₆ → O–B₂H₅* + H₂ (path 1 of 2)", "reacting_bonds": {"where_the_path's_search_began": "at an OH bonded to two Al, with the proton of a neighbour, an OH bonded to one Al", "bonds_to_form": ["H104–H113", "B112–O71"], "bonds_to_break": ["O103–H104", "B112–H113"], "pairs_that_the_search_drew_together": ["H102–O103"], "bonds_free_to_break_or_stay": ["O71–H102", "B112–H114"]}, "outcome": "One saddle was found on the path. The product has a lower form, which a learned potential found and DFT relaxed, and the way to it wasn't calculated.", "doubts": ["Some of these results are doubtful; see the notes after them."], "values": [{"quantity": "barrier, from the bound molecule to the highest saddle", "eV": {"r²SCAN+rVV10": 0.82, "HSE06-D3(BJ)": 0.91, "optB88-vdW": 0.75, "rev-vdW-DF2": 0.76, "ωB97M-V": 0.94}, "agreement": "The slab's 5 methods with dispersion span 0.19 eV, or 23% of r²SCAN+rVV10's value."}, {"quantity": "energy of the highest saddle, from the reactants apart", "eV": {"r²SCAN+rVV10": 0.29, "HSE06-D3(BJ)": 0.34, "optB88-vdW": 0.18, "rev-vdW-DF2": 0.31, "ωB97M-V": 0.38}, "agreement": "The slab's 5 methods with dispersion agree on the sign, and span 0.20 eV, or 69% of r²SCAN+rVV10's value."}, {"quantity": "reaction energy with all the products on the surface, from the reactants apart", "eV": {"r²SCAN+rVV10": -0.75, "HSE06-D3(BJ)": -0.71, "optB88-vdW": -0.84, "rev-vdW-DF2": -0.7, "ωB97M-V": -0.71}, "agreement": "The slab's 5 methods with dispersion agree on the sign, and span 0.14 eV, or 19% of r²SCAN+rVV10's value."}, {"quantity": "reaction energy with the by-product in the gas, from the reactants apart", "eV": {"r²SCAN+rVV10": -0.63, "HSE06-D3(BJ)": -0.59, "optB88-vdW": -0.71, "rev-vdW-DF2": -0.61, "ωB97M-V": -0.58}, "agreement": "The slab's 5 methods with dispersion agree on the sign, and span 0.13 eV, or 21% of r²SCAN+rVV10's value."}, {"quantity": "the same, with the product in its settled form", "eV": {"r²SCAN+rVV10": -0.79, "HSE06-D3(BJ)": -0.75, "optB88-vdW": -0.87, "rev-vdW-DF2": -0.77, "ωB97M-V": -0.75}, "agreement": "The slab's 5 methods with dispersion agree on the sign, and span 0.12 eV, or 15% of r²SCAN+rVV10's value."}, {"quantity": "desorption energy of the by-product, which includes the surface's relaxation afterwards, with no barrier searched for", "eV": {"r²SCAN+rVV10": 0.12, "HSE06-D3(BJ)": 0.12, "optB88-vdW": 0.13, "rev-vdW-DF2": 0.09, "ωB97M-V": 0.13}, "agreement": "The slab's 5 methods with dispersion agree on the sign, and span 0.04 eV, or 33% of r²SCAN+rVV10's value."}], "states": [{"state": "the path's start", "is": "a minimum", "energy_eV": -0.31, "lengths_Å": {"H104–H113": 1.64, "B112–O71": 1.43, "O103–H104": 0.98, "B112–H113": 1.24, "H102–O103": 0.99, "O71–H102": 2.64, "B112–H114": 3.22}, "bonded_neighbours_Å": {"O71": "B112 1.43, Al88 1.82, Al89 1.86", "H102": "O103 0.99", "O103": "H104 0.98, H102 0.99, Al84 1.85", "H104": "O103 0.98", "B112": "H115 1.21, H113 1.24, H118 1.36, O71 1.43", "H113": "B112 1.24", "H114": "B116 1.20"}, "bader_charges_e": {"O71": -1.7, "H102": 0.64, "O103": -1.33, "H104": 0.64, "B112": 2.04, "H113": -0.66, "H114": -0.6, "sum over the atoms from the gas": 0.02}, "gap_eV": {"r²SCAN+rVV10": 4.54, "HSE06-D3(BJ)": 5.52}, "dipole_e_Å": -0.55, "other_bonds_since_the_reactants": "Al89–H117 formed, and B112–B116 parted"}, {"state": "the saddle", "is": "a saddle", "energy_eV": 0.29, "lengths_Å": {"H104–H113": 0.79, "B112–O71": 1.35, "O103–H104": 1.76, "B112–H113": 1.67, "H102–O103": 0.96, "O71–H102": 2.82, "B112–H114": 3.08}, "angles_deg": {"O103–H104–H113": 178, "B112–H113–H104": 100, "H113–B112–O71": 115, "H102–O71–B112": 88, "H114–B112–O71": 112}, "imaginary_wavenumber_per_cm": 175, "bonded_neighbours_Å": {"O71": "B112 1.35, Al88 1.87, Al89 1.91", "H102": "O103 0.96", "O103": "H102 0.96, Al84 1.73", "H104": "H113 0.79", "B112": "H115 1.19, H118 1.29, O71 1.35", "H113": "H104 0.79", "H114": "B116 1.20"}, "bader_charges_e": {"O71": -1.7, "H102": 0.58, "O103": -1.4, "H104": 0.23, "B112": 2.09, "H113": -0.18, "H114": -0.59}, "gap_eV": {"r²SCAN+rVV10": 4.53, "HSE06-D3(BJ)": 5.63}, "dipole_e_Å": -0.43, "other_bonds_since_the_reactants": "Al89–H117 formed, and B112–B116 parted"}, {"state": "the path's end", "is": "a minimum", "energy_eV": -0.75, "lengths_Å": {"H104–H113": 0.75, "B112–O71": 1.37, "O103–H104": 3.59, "B112–H113": 5.33, "H102–O103": 0.96, "O71–H102": 2.65, "B112–H114": 2.65}, "bonded_neighbours_Å": {"O71": "B112 1.37, Al89 1.88, Al88 1.88", "H102": "O103 0.96", "O103": "H102 0.96, Al84 1.71", "H104": "H113 0.75", "B112": "H115 1.19, H118 1.39, H119 1.39, O71 1.37, B116 1.76", "H113": "H104 0.75", "H114": "B116 1.19"}, "bader_charges_e": {"O71": -1.68, "H102": 0.56, "O103": -1.42, "H104": 0.01, "B112": 2.09, "H113": -0.02, "H114": -0.58}, "gap_eV": {"r²SCAN+rVV10": 4.56, "HSE06-D3(BJ)": 5.64}, "dipole_e_Å": -0.44, "other_bonds_since_the_reactants": "B112–H119 formed"}, {"state": "the surface after the step", "is": "a minimum", "lengths_Å": {"B112–O71": 1.37, "H102–O103": 0.96, "O71–H102": 2.63, "B112–H114": 2.65}, "bonded_neighbours_Å": {"O71": "B112 1.37, Al89 1.88, Al88 1.88", "H102": "O103 0.96", "O103": "H102 0.96, Al84 1.71", "B112": "H115 1.19, H118 1.38, H119 1.39, O71 1.37, B116 1.76", "H114": "B116 1.19"}, "bader_charges_e": {"O71": -1.68, "H102": 0.56, "O103": -1.42, "B112": 2.09, "H114": -0.58}, "gap_eV": {"r²SCAN+rVV10": 4.5, "HSE06-D3(BJ)": 5.59}, "band_edges_from_the_vacuum_eV": {"r²SCAN+rVV10": {"highest_filled": -6.96, "lowest_empty": -2.45}, "HSE06-D3(BJ)": {"highest_filled": -7.82, "lowest_empty": -2.23}}, "dipole_e_Å": -0.45, "other_bonds_since_the_reactants": "B112–H119 formed"}, {"state": "the leaving gas", "is": "a molecule of H₂", "lengths_Å": {"H104–H113": 0.74}, "bonded_neighbours_Å": {"H104": "H113 0.74", "H113": "H104 0.74"}, "bader_charges_e": {"H104": 0.0, "H113": 0.0}, "homo_lumo_gap_eV": {"r²SCAN+rVV10": 10.91, "HSE06-D3(BJ)": 11.49}}, {"state": "the settled product", "bonded_neighbours_Å": {"O71": "B112 1.36, Al88 1.86, Al89 1.88", "H102": "O103 0.96", "O103": "H102 0.96, Al84 1.72", "B112": "H115 1.19, H119 1.39, H118 1.42, O71 1.36, B116 1.76", "H114": "B116 1.19"}, "bader_charges_e": {"O71": -1.68, "H102": 0.58, "O103": -1.43, "B112": 2.1, "H114": -0.58}, "gap_eV": {"r²SCAN+rVV10": 4.62, "HSE06-D3(BJ)": 5.7}, "dipole_e_Å": -0.32}], "vibrations_at_its_top": {"method": "r²SCAN+rVV10, harmonic, with imaginary wavenumbers written as negative", "moving_atoms": "H8B2O2", "zero_point_energy_less_the_reactants_eV": -0.11, "wavenumbers_per_cm": [3793, 3641, 2637, 2607, 2567, 2442, 2164, 1696, 1277, 1235, 1132, 1089, 1064, 999, 990, 927, 912, 768, 757, 630, 613, 581, 547, 468, 432, 403, 332, 295, 288, 242, 221, 204, 160, 136, 109, -184]}, "positions_Å": {"the saddle": "O71 8.96 6.71 15.95; Al84 8.00 10.70 15.69; Al88 9.97 7.02 14.40; Al89 7.61 5.59 15.19; H102 7.57 8.91 17.04; O103 8.30 9.54 16.94; H104 9.33 8.34 17.72; B112 9.42 6.45 17.18; H113 9.77 7.80 18.10; H114 7.17 5.49 19.05; H115 10.53 6.10 17.46; B116 7.38 6.03 18.01; H117 7.10 5.29 17.07; H118 8.70 5.93 18.13; H119 7.05 7.17 17.89", "the surface after the step": "O71 8.89 6.66 15.94; Al84 8.04 10.70 15.70; Al88 9.96 7.05 14.44; Al89 7.61 5.59 15.07; H102 7.94 8.84 17.06; O103 8.54 9.57 16.89; B112 9.28 6.47 17.24; H114 8.25 5.34 19.40; H115 10.33 6.87 17.65; B116 8.12 5.61 18.25; H117 7.13 5.31 17.63; H118 9.16 5.16 17.66; H119 8.32 6.87 18.16"}, "notes_on_the_results": {"doubts": ["At the path's start B112–H114 parted already. No saddle was located for that, and one may lie higher.", "By the path's start, B112–B116 parted too. The energies include that."]}}, {"sort": "a reaction in which its B–H bond parts", "equation": "B₂H₆ → B₂H₆*, with new covalent bonds", "reacting_bonds": {"where_the_path's_search_began": "as in a pose that reacted while it was relaxed", "bonds_to_form": ["B112–O109"], "bonds_to_break": ["B112–H118"]}, "outcome": "One saddle was found on the path.", "doubts": ["Some of these results are doubtful; see the notes after them."], "values": [{"quantity": "barrier, from the bound molecule to the highest saddle", "eV": {"r²SCAN+rVV10": 0.44, "HSE06-D3(BJ)": 0.47, "optB88-vdW": 0.44, "rev-vdW-DF2": 0.4, "ωB97M-V": 0.54}, "agreement": "The slab's 5 methods with dispersion span 0.14 eV, or 32% of r²SCAN+rVV10's value."}, {"quantity": "energy of the highest saddle, from the reactants apart", "eV": {"r²SCAN+rVV10": -0.09, "HSE06-D3(BJ)": -0.1, "optB88-vdW": -0.13, "rev-vdW-DF2": -0.05, "ωB97M-V": -0.02}, "agreement": "The slab's 5 methods with dispersion agree on the sign, and span 0.11 eV, about a value near zero."}, {"quantity": "reaction energy with all the products on the surface, from the reactants apart", "eV": {"r²SCAN+rVV10": -0.96, "HSE06-D3(BJ)": -0.98, "optB88-vdW": -1.01, "rev-vdW-DF2": -0.9, "ωB97M-V": -0.94}, "agreement": "The slab's 5 methods with dispersion agree on the sign, and span 0.11 eV, or 11% of r²SCAN+rVV10's value."}], "states": [{"state": "the saddle", "is": "a saddle", "energy_eV": -0.09, "lengths_Å": {"B112–O109": 1.98, "B112–H118": 1.57}, "angles_deg": {"H118–B112–O109": 160}, "imaginary_wavenumber_per_cm": 290, "bonded_neighbours_Å": {"O109": "H110 0.96, Al73 1.84", "B112": "H113 1.19, H115 1.20, H114 1.34, B116 1.84", "H118": "B116 1.23"}, "bader_charges_e": {"O109": -1.36, "B112": 1.93, "H118": -0.58, "sum over the atoms from the gas": -0.07}, "gap_eV": {"r²SCAN+rVV10": 4.28, "HSE06-D3(BJ)": 5.39}, "dipole_e_Å": -0.52}, {"state": "the path's end", "is": "a minimum", "energy_eV": -0.96, "lengths_Å": {"B112–O109": 1.48, "B112–H118": 3.1}, "bonded_neighbours_Å": {"O109": "H110 0.96, B112 1.48, Al73 1.93", "B112": "H113 1.20, H115 1.21, H114 1.33, O109 1.48", "H118": "B116 1.21"}, "bader_charges_e": {"O109": -1.46, "B112": 2.02, "H118": -0.62, "sum over the atoms from the gas": 0.02}, "gap_eV": {"r²SCAN+rVV10": 4.29, "HSE06-D3(BJ)": 5.4}, "dipole_e_Å": -0.62, "other_bonds_since_the_reactants": "B112–B116 parted"}], "notes_on_the_results": {"doubts": ["By the path's end, B112–B116 parted too. The energies include that."]}}, {"sort": "exchange of its H with the face's O–H", "equation": "O–H* + B₂H₆ → O–B₂H₅* + H₂ (path 2 of 2)", "outcome": "DFT joined no sound path from the reactants to the product. A further search near the proposed top found a saddle.", "doubts": ["Some of these results are doubtful; see the notes after them."], "values": [{"quantity": "barrier, from the bound molecule to the highest saddle", "eV": {"r²SCAN+rVV10": 1.22, "HSE06-D3(BJ)": 1.26, "optB88-vdW": 1.2, "rev-vdW-DF2": 1.15, "ωB97M-V": 1.36}, "agreement": "The slab's 5 methods with dispersion span 0.21 eV, or 17% of r²SCAN+rVV10's value."}, {"quantity": "energy of the highest saddle, from the reactants apart", "eV": {"r²SCAN+rVV10": 0.69, "HSE06-D3(BJ)": 0.69, "optB88-vdW": 0.63, "rev-vdW-DF2": 0.7, "ωB97M-V": 0.8}, "agreement": "The slab's 5 methods with dispersion agree on the sign, and span 0.17 eV, or 25% of r²SCAN+rVV10's value."}, {"quantity": "reaction energy with the by-product in the gas, from the reactants apart", "eV": {"r²SCAN+rVV10": -1.23, "HSE06-D3(BJ)": -1.23, "optB88-vdW": -1.29, "rev-vdW-DF2": -1.17, "ωB97M-V": -1.29}, "agreement": "The slab's 5 methods with dispersion agree on the sign, and span 0.12 eV, or 10% of r²SCAN+rVV10's value."}], "states": [{"state": "the saddle", "lengths_Å": {"H102–H114": 0.96, "B112–O71": 1.48, "O71–H102": 1.35, "B112–H114": 2.58, "B116–H114": 1.28}, "imaginary_wavenumber_per_cm": 869, "bonded_neighbours_Å": {"O71": "B112 1.48, Al88 1.91, Al89 1.93", "H102": "H114 0.96", "B112": "H113 1.19, H115 1.20, H118 1.41, O71 1.48", "H114": "H102 0.96, B116 1.28", "B116": "H117 1.19, H119 1.21, H118 1.27, H114 1.28"}, "bader_charges_e": {"O71": -1.6, "H102": 0.46, "B112": 2.02, "H114": -0.48, "B116": 1.86}, "gap_eV": {"r²SCAN+rVV10": 4.63, "HSE06-D3(BJ)": 5.73}, "dipole_e_Å": -0.39}, {"state": "the surface after the step", "is": "a minimum", "lengths_Å": {"B112–O106": 1.49}, "bonded_neighbours_Å": {"O106": "B116 1.48, B112 1.49, Al75 1.79", "B112": "H115 1.20, H113 1.21, H114 1.33, O106 1.49, B116 1.89", "B116": "H117 1.20, H119 1.20, H114 1.37, O106 1.48, B112 1.89"}, "bader_charges_e": {"O106": -1.68, "B112": 2.0, "B116": 2.01}, "gap_eV": {"r²SCAN+rVV10": 4.33, "HSE06-D3(BJ)": 5.28}, "band_edges_from_the_vacuum_eV": {"r²SCAN+rVV10": {"highest_filled": -6.87, "lowest_empty": -2.54}, "HSE06-D3(BJ)": {"highest_filled": -7.61, "lowest_empty": -2.33}}, "dipole_e_Å": -0.5, "other_bonds_since_the_reactants": "O69–H108 and O106–B116 formed, and O79–H108 parted"}], "notes_on_the_results": {"doubts": ["Its saddle is that of one stage of the reaction, and wasn't joined to the reactants and the product, so a higher one may lie on the way.", "By the surface after the step, O79–H108 parted too. The energies include that."]}}], "other_sorts_that_were_searched": [{"sort": "scission of its B–H bond", "equation": "B₂H₆ → B₂H₅* + H*", "outcome": "The potential found no path."}], "rates": {"about": "Rates are by transition-state theory, from each named method's energies on r²SCAN+rVV10's structures, with a value for each temperature. The spread is the range of the methods' logarithms. rev-vdW-DF2 and optB88-vdW are close kin, so their agreement shows little. Gases are ideal, with their translation, rigid rotation, symmetry number and spin. Calculated vibrations are r²SCAN+rVV10's harmonic ones, of the whole molecule and of the surface's light atoms that it engages. A small imaginary one counts as real, and any under 50 cm⁻¹ is raised to that. Estimated vibrations come from a rule of ours, which turns a gas's rigid motions into soft vibrations and is fitted to calculated ones, so their prefactors are only typical ones. On 919 calculated states, most of them outside that fit, it misses the free energy's thermal part by 12% on average (about 13-fold in a rate at 280 °C), and by far more with bulky ligands, so it's shifted to match a like calculated state where there is one. Every site is taken to cover 0.2 nm², to match the calculated one, to ignore its neighbours and to trap each molecule that strikes it while it's empty. Desorption follows from that by detailed balance. “At once” marks a constant over kT/h, about 10¹³ s⁻¹, where this theory fails and no spread is given. A reaction's rate is how fast an unreacted site is converted for good, if that were its only reaction. A product can fall back until its by-product leaves, or until a further step uses it up, which is assumed to take a second. Only the time that a site spends unreacted is counted, so a rate can exceed that step's. The rate includes the wait for a molecule, so it can't exceed the collisions, and methods that all reach that limit may still differ on the barrier. Tunnelling, other conformers and a weakly bound molecule's free gliding are left out, so the spread isn't the whole error. These are single steps on an ideal face, and not rates of growth.", "celsius": [150, 250, 350, 450], "gas_pressure_Pa": 10, "log10_collisions_with_a_site_per_second": [4.7, 4.6, 4.6, 4.6], "the_whole_molecule": {"vibrations": "calculated", "entropy_of_adsorption_J_per_mol_K_at_250_C_and_1_bar": -128, "desorption": {"log10_prefactor_per_second_at_250_C": 15.1, "arrhenius_activation_energy_eV_at_250_C": {"r²SCAN+rVV10": 0.41, "rev-vdW-DF2": 0.33, "optB88-vdW": 0.45, "HSE06-D3(BJ)": 0.45, "ωB97M-V": 0.44}, "log10_rate_constant_per_second": {"r²SCAN+rVV10": [10.2, 11.2, 11.8, 12.2], "rev-vdW-DF2": [11.2, 11.9, 12.4, 12.8], "optB88-vdW": [9.7, 10.8, 11.5, 11.9], "HSE06-D3(BJ)": [9.7, 10.8, 11.5, 11.9], "ωB97M-V": [9.8, 10.9, 11.5, 12.0], "spread": [1.5, 1.1, 0.9, 0.9]}}, "log10_share_of_sites_taken_if_it_did_not_react": {"r²SCAN+rVV10": [-5.5, -6.5, -7.2, -7.6], "rev-vdW-DF2": [-6.5, -7.3, -7.8, -8.2], "optB88-vdW": [-5.0, -6.1, -6.9, -7.4], "HSE06-D3(BJ)": [-5.1, -6.1, -6.9, -7.4], "ωB97M-V": [-5.1, -6.2, -6.9, -7.4], "spread": [1.5, 1.2, 0.9, 0.8]}}, "reactions": [{"equation": "O–H* + B₂H₆ → O–B₂H₅* + H₂ (path 1 of 2)", "vibrations": "calculated", "over_its_transition_state_from_the_bound_molecule": {"log10_prefactor_per_second_at_250_C": 11.7, "arrhenius_activation_energy_eV_at_250_C": {"r²SCAN+rVV10": 0.68, "rev-vdW-DF2": 0.62, "optB88-vdW": 0.61, "HSE06-D3(BJ)": 0.77, "ωB97M-V": 0.8}, "log10_rate_constant_per_second": {"r²SCAN+rVV10": [3.6, 5.2, 6.2, 7.0], "rev-vdW-DF2": [4.4, 5.8, 6.7, 7.4], "optB88-vdW": [4.5, 5.9, 6.8, 7.5], "HSE06-D3(BJ)": [2.5, 4.3, 5.5, 6.4], "ωB97M-V": [2.2, 4.0, 5.3, 6.2], "spread": [2.3, 1.9, 1.5, 1.3]}}, "log10_reverse_rate_constant_per_second": {"r²SCAN+rVV10": [-1.9, 0.5, 2.0, 3.2], "rev-vdW-DF2": [-1.5, 0.8, 2.3, 3.4], "optB88-vdW": [-1.6, 0.7, 2.3, 3.4], "HSE06-D3(BJ)": [-2.0, 0.4, 2.0, 3.1], "ωB97M-V": [-2.5, 0.0, 1.7, 2.8], "spread": [1.0, 0.8, 0.6, 0.6]}, "desorption_of_its_by_product": {"log10_prefactor_per_second_at_250_C": 13.1, "arrhenius_activation_energy_eV_at_250_C": {"r²SCAN+rVV10": 0.03, "optB88-vdW": 0.03, "HSE06-D3(BJ)": 0.03, "ωB97M-V": 0.04}, "log10_rate_constant_per_second": {"r²SCAN+rVV10": [12.8, 12.9, 12.9, 12.9], "rev-vdW-DF2": ["at once", "at once", 13.1, 13.1], "optB88-vdW": [12.7, 12.8, 12.8, 12.8], "HSE06-D3(BJ)": [12.7, 12.8, 12.8, 12.9], "ωB97M-V": [12.6, 12.7, 12.8, 12.8], "spread": [null, null, 0.3, 0.3]}}, "log10_chance_that_a_colliding_molecule_reacts_before_it_leaves": {"r²SCAN+rVV10": [-6.6, -6.0, -5.6, -5.2], "rev-vdW-DF2": [-6.8, -6.2, -5.7, -5.3], "optB88-vdW": [-5.2, -4.9, -4.6, -4.4], "HSE06-D3(BJ)": [-7.2, -6.5, -6.0, -5.6], "ωB97M-V": [-7.6, -6.8, -6.2, -5.8], "spread": [2.4, 1.9, 1.6, 1.4]}, "log10_rate_per_site_per_second_if_it_were_the_only_reaction": {"r²SCAN+rVV10": [-1.9, -1.4, -1.0, -0.6], "rev-vdW-DF2": [-2.1, -1.5, -1.1, -0.8], "optB88-vdW": [-0.5, -0.3, 0.0, 0.2], "HSE06-D3(BJ)": [-2.5, -1.9, -1.4, -1.0], "ωB97M-V": [-2.9, -2.2, -1.6, -1.2], "spread": [2.4, 1.9, 1.6, 1.4]}}, {"equation": "B₂H₆ → B₂H₆*, with new covalent bonds", "note": "By r²SCAN+rVV10 at 150 °C its product mostly falls back, so its rate rests on the assumed further step, and would be higher if that is quicker.", "vibrations": "calculated and estimated", "over_its_transition_state_from_the_bound_molecule": {"log10_prefactor_per_second_at_250_C": 11.9, "arrhenius_activation_energy_eV_at_250_C": {"r²SCAN+rVV10": 0.42, "rev-vdW-DF2": 0.38, "optB88-vdW": 0.42, "HSE06-D3(BJ)": 0.45, "ωB97M-V": 0.52}, "log10_rate_constant_per_second": {"r²SCAN+rVV10": [6.9, 7.9, 8.5, 9.0], "rev-vdW-DF2": [7.4, 8.3, 8.9, 9.3], "optB88-vdW": [6.9, 7.9, 8.5, 9.0], "HSE06-D3(BJ)": [6.6, 7.6, 8.3, 8.8], "ωB97M-V": [5.8, 7.0, 7.8, 8.3], "spread": [1.6, 1.3, 1.1, 1.0]}}, "log10_reverse_rate_constant_per_second": {"r²SCAN+rVV10": [2.3, 4.5, 5.9, 7.0], "rev-vdW-DF2": [2.7, 4.8, 6.2, 7.2], "optB88-vdW": [2.4, 4.5, 6.0, 7.0], "HSE06-D3(BJ)": [2.3, 4.5, 6.0, 7.0], "ωB97M-V": [1.9, 4.2, 5.7, 6.8], "spread": [0.8, 0.6, 0.5, 0.4]}, "log10_rate_of_first_reaching_its_product_per_site_per_second": {"r²SCAN+rVV10": [1.4, 1.3, 1.3, 1.4], "rev-vdW-DF2": [1.0, 1.0, 1.1, 1.1], "optB88-vdW": [1.9, 1.8, 1.7, 1.7], "HSE06-D3(BJ)": [1.6, 1.5, 1.5, 1.5], "ωB97M-V": [0.6, 0.7, 0.8, 0.9], "spread": [1.3, 1.1, 0.9, 0.8]}, "log10_rate_per_site_per_second_if_it_were_the_only_reaction": {"r²SCAN+rVV10": [-1.0, -3.1, -4.6, -5.7], "rev-vdW-DF2": [-1.7, -3.8, -5.1, -6.1], "optB88-vdW": [-0.5, -2.7, -4.3, -5.4], "HSE06-D3(BJ)": [-0.8, -3.0, -4.5, -5.6], "ωB97M-V": [-1.3, -3.4, -4.8, -5.9], "spread": [1.2, 1.1, 0.8, 0.7]}}, {"equation": "O–H* + B₂H₆ → O–B₂H₅* + H₂ (path 2 of 2)", "vibrations": "calculated and estimated", "over_its_transition_state_from_the_bound_molecule": {"log10_prefactor_per_second_at_250_C": 11.9, "log10_rate_constant_per_second": {"r²SCAN+rVV10": [-1.7, 0.9, 2.7, 4.0], "rev-vdW-DF2": [-0.9, 1.5, 3.2, 4.4], "optB88-vdW": [-1.4, 1.1, 2.9, 4.1], "HSE06-D3(BJ)": [-2.2, 0.5, 2.3, 3.7], "ωB97M-V": [-3.3, -0.4, 1.6, 3.0], "spread": [2.4, 1.9, 1.6, 1.4]}}, "log10_rate_per_site_per_second_if_it_were_the_only_reaction": {"r²SCAN+rVV10": [-7.2, -5.6, -4.5, -3.6], "rev-vdW-DF2": [-7.4, -5.7, -4.6, -3.8], "optB88-vdW": [-6.4, -5.0, -4.0, -3.2], "HSE06-D3(BJ)": [-7.2, -5.6, -4.5, -3.7], "ωB97M-V": [-8.5, -6.6, -5.4, -4.4], "spread": [2.1, 1.6, 1.4, 1.2]}}]}, "notes_on_the_results": {"doubts": ["One of the face's protons moved to, or well towards, another atom under the bound molecule. The binding includes that, and no barrier to it was searched for."]}, "run_times": ["placing of the adsorbate's starts, by geometry alone: 3 s on 4 vCPUs (AMD EPYC).", "relaxations with a learned potential, and not DFT, 2 runs (119 atoms): 3 to 40 s each on one shared H100.", "anneals by molecular dynamics, and relaxations with a learned potential, and not DFT, 4 runs (117 to 119 atoms): 13 to 61 s each on one shared H100.", "search for poses with the learned potential PET-MAD-S 1.6.0 and D3 (119 atoms): 1,585 s on 16 vCPUs (AMD EPYC).", "r²SCAN+rVV10 relaxation, with the learned potential PET-MAD choosing the steps, 14 runs (111 to 119 atoms): 35 to 142 s each on 16 vCPUs (AMD EPYC, Intel Xeon).", "r²SCAN+rVV10 single point, with a search for lower electronic states, 16 runs (111 to 119 atoms): 37 to 182 s each on 16 vCPUs (AMD EPYC, Intel Xeon).", "r²SCAN+rVV10 relaxation of a molecule in the DFT code, with the learned potential PET-MAD choosing the steps, 3 runs (2 to 8 atoms): 26 to 41 s each on 8 vCPUs (Intel Xeon).", "r²SCAN+rVV10 single point of a molecule in the DFT code, with a search for lower electronic states, 3 runs (2 to 8 atoms): 23 to 50 s each on 8 vCPUs (AMD EPYC, Intel Xeon).", "search for the step's paths with the learned potential PET-MAD and D3(BJ), 2 runs (119 atoms): 7,748 to 13,795 s each on 16 vCPUs (AMD EPYC).", "first guesses at the step's saddles with the learned potential PET-MAD and D3(BJ), 2 runs (119 atoms): 499 to 534 s each on 16 vCPUs (AMD EPYC).", "searches for saddles and their ends with a learned potential, and not DFT, 4 runs (119 atoms): 15 to 830 s each on one shared H100.", "turning groups about their bonds, with no energies: 3 s on 4 vCPUs (AMD EPYC).", "checks of the proposed structures with the learned potential PET-MAD and D3(BJ) (119 atoms): 4,722 s on 8 vCPUs (AMD EPYC).", "r²SCAN+rVV10 search for saddles and their ends in the DFT code, with the learned potential PET-MAD choosing the steps, 2 runs (119 atoms): 939 to 1,036 s each on 32 vCPUs (AMD EPYC, Intel Xeon).", "r²SCAN+rVV10 search for saddles and their ends in the DFT code, with the learned potential PET-MAD choosing the steps, 3 runs (119 atoms): 792 to 1,575 s each on 16 vCPUs (AMD EPYC).", "rev-vdW-DF2 single point, with a search for lower electronic states, 5 runs (111 to 119 atoms): 30 to 205 s each on 16 vCPUs (AMD EPYC, Intel Xeon).", "optB88-vdW single point, with a search for lower electronic states, 5 runs (111 to 119 atoms): 39 to 50 s each on 16 vCPUs (AMD EPYC, Intel Xeon).", "HSE06-D3(BJ) single point, with a search for lower electronic states, 4 runs (117 to 119 atoms): 132 to 263 s each on 16 vCPUs (AMD EPYC, Intel Xeon).", "ωB97M-V single point, with a search for lower electronic states, 4 runs (117 to 119 atoms): 409 to 1,355 s each on 16 vCPUs (AMD EPYC, Intel Xeon).", "rev-vdW-DF2 single point of a molecule in the DFT code, with a search for lower electronic states, 3 runs (2 to 8 atoms): 16 to 43 s each on 8 vCPUs (AMD EPYC, Intel Xeon).", "optB88-vdW single point of a molecule in the DFT code, with a search for lower electronic states, 3 runs (2 to 8 atoms): 16 to 44 s each on 8 vCPUs (AMD EPYC, Intel Xeon).", "HSE06-D3(BJ) single point of a molecule in the DFT code, with a search for lower electronic states, 3 runs (2 to 8 atoms): 15 to 41 s each on 8 vCPUs (AMD EPYC, Intel Xeon).", "ωB97M-V single point of a molecule in the DFT code, with a search for lower electronic states, 3 runs (2 to 8 atoms): 37 to 121 s each on 8 vCPUs (AMD EPYC, Intel Xeon).", "HSE06-D3(BJ) single point, with a search for lower electronic states (111 atoms): 14 s on one H200.", "ωB97M-V single point, with a search for lower electronic states (111 atoms): 23 s on one H200.", "rev-vdW-DF2 single points on 4 structures in the DFT code, with a search for lower electronic states (119 atoms): 430 s on 16 vCPUs (Intel Xeon).", "optB88-vdW single points on 4 structures in the DFT code, with a search for lower electronic states (119 atoms): 173 s on 16 vCPUs (AMD EPYC).", "HSE06-D3(BJ) single points on 4 structures in the DFT code, with a search for lower electronic states (119 atoms): 677 s on 16 vCPUs (AMD EPYC).", "ωB97M-V single points on 4 structures in the DFT code, with a search for lower electronic states (119 atoms): 1,740 s on 16 vCPUs (AMD EPYC).", "search for the lowest product with the learned potential PET-MAD and D3(BJ) (119 atoms): 583 s on 16 vCPUs (AMD EPYC).", "r²SCAN+rVV10 search near a path's top in the DFT code, with the learned potential PET-MAD choosing the steps (119 atoms): 399 s on 16 vCPUs (AMD EPYC).", "rev-vdW-DF2 single points on 3 structures in the DFT code, with a search for lower electronic states (119 atoms): 209 s on 16 vCPUs (Intel Xeon).", "optB88-vdW single points on 3 structures in the DFT code, with a search for lower electronic states (119 atoms): 111 s on 16 vCPUs (AMD EPYC).", "HSE06-D3(BJ) single points on 3 structures in the DFT code, with a search for lower electronic states (119 atoms): 1,190 s on 16 vCPUs (Intel Xeon).", "ωB97M-V single points on 3 structures in the DFT code, with a search for lower electronic states (119 atoms): 5,047 s on 16 vCPUs (Intel Xeon).", "r²SCAN+rVV10 force constants by finite differences in the DFT code, 8 runs (111 to 119 atoms): 82 to 1,410 s each on 16 vCPUs (AMD EPYC, Intel Xeon).", "r²SCAN+rVV10 force constants by finite differences in the DFT code, 2 runs (2 to 8 atoms): 35 to 298 s each on 8 vCPUs (AMD EPYC, Intel Xeon)."]}